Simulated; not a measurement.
{"formula": "CoPtGe", "space_group": "P2_1/m", "property": "magnetic ground state among collinear orders", "method": {"name": "r²SCAN", "program": "dft", "known_error": "On metals of V to Ni other than oxides and halides in our tests, it told rightly whether a magnet has a net moment or is an antiferromagnet in 82 of 96, made strong magnets' net moments 14% too large on average, and gave moments to 13 of 22 that have no magnetic order. Its competing phases and elements may have used any of our builds. Put on one zero, their energies agreed within 0.13 meV per atom in nine of ten, but about one magnetic run in fifty ended in another state."}, "notes": ["The moments are spins alone, and a site's is that within a sphere whose radius is about 0.4 of its atom's shortest bond.", "The values with spin–orbit coupling rest on a further run, with no atom moved and the spins started along c. All the others leave it out.", "Moments that are too large can reverse the polarisation's sign, as they do in iron.", "r²SCAN puts the magnetic metals Cr, Fe and Co too low in energy beside many of their compounds, so one that has been made can seem unstable, most of all where that element is among its competing phases.", "In our tests r²SCAN made most magnetic metals' net moments too large, a few by over half. A weak moment can be several times too large, and even a large one may not be real."], "caution": "Some of these results are doubtful; see the notes after them.", "values": {"magnetic_order": "ferromagnetic", "kind_of_order_is_decided_in_this_method": false, "net_moment_μB_per_formula_unit": 1.43, "magnetisation_T": 0.4, "site_moments_μB": {"Co": 1.54, "Pt": 0.05, "Ge": -0.05}, "spin_polarisation_at_fermi_level_percent": -46, "with_spin_orbit": {"sizes_of_spin_moments_μB": {"Co": 1.51}, "net_spin_moment_μB_per_formula_unit": 1.38}, "without_it_on_the_same_k_points": {"sizes_of_spin_moments_μB": {"Co": 1.52}, "net_spin_moment_μB_per_formula_unit": 1.39}}, "structure": {"cell": {"a": 3.852, "b": 3.649, "c": 5.986, "beta": 100}, "sites": [["Co", "2e", 0.2283, 0.25, 0.4994], ["Pt", "2e", 0.8129, 0.25, 0.8402], ["Ge", "2e", 0.6617, 0.25, 0.2272]], "relaxed_in": "r²SCAN", "starting_structure": "a calculated one from the Alexandria database"}, "ground_state": {"method": "r²SCAN", "program": "dft", "energy_above_hull_meV_per_atom": 117}, "notes_on_the_results": {"notes": ["By their coarse meshes of k-points, the list's energies can be several meV off.", "The runs in the list of orders had another structure, spin state or filling of the orbitals than the ground state, so their energies don't measure the coupling of its spins.", "The polarisation is averaged over about 0.1 eV, and is negative since it favours the minority spin.", "The crystal's relaxation began in space group P4/nmm with 6 atoms in the primitive cell, and didn't keep that symmetry.", "The magnetic order is undecided, since the lowest states are too close to rank with confidence. One of them has opposed spins and no net moment, and the values are for another.", "This is the lowest state found from 19 collinear starts. The list's distances and energies, per Co, are from rougher runs with fewer k-points, on one structure from earlier in the search, far from the final one. With the two compared states relaxed and with the full k-points, the lowest of them no longer lies lower. One opposed order ends in a cell of another shape, which differs from this one by a strain of up to 10%, and lies 101 meV per Co above this state. That isn't a coupling of the spins. The list leaves out further states, from +4.0 up.", "Parallel spins gain 124 meV per Co by a distortion that changes the crystal's symmetry, to which an opposed order led."]}}